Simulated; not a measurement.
{"formula": "Ca2TiO4", "space_group": "Pnma", "property": "band gap under pressure", "method": {"name": "r²SCAN, from cells of slightly less and more volume with the shape and atoms relaxed, at 0 K", "program": "dft", "known_error": "In our tests of r²SCAN on nine mostly stiff crystals without moments, the gap's dE/d ln V was on average 1.0 eV from the measured one and its dE/dP 7 meV per GPa, though a soft crystal's error per GPa can be many times that."}, "notes": ["The remaining notes are on the crystal's structure and ground state.", "In a wide-gap oxide of Ti, V, Nb, Ta, Mo or W, the gap in r²SCAN is typically 0 to 15% below the measured edge of absorption, by our tests."], "values": {"gap_slope_with_pressure_meV_per_GPa": 21.8, "gap_slope_with_log_volume_eV": -1.93, "least_direct_gap_slope_with_log_volume_eV": -1.96, "hydrostatic_bulk_modulus_GPa": 88.5}, "structure": {"cell": {"a": 11.356, "b": 6.754, "c": 5.39}, "sites": [["Ca", "4a", 0, 0, 0], ["Ca", "4c", 0.2223, 0.25, 0.4929], ["Ti", "4c", 0.4038, 0.25, 0.9351], ["O", "4c", 0.0479, 0.25, 0.7152], ["O", "4c", 0.4071, 0.25, 0.2755], ["O", "8d", 0.1633, 0.5397, 0.2802]], "relaxed_in": "r²SCAN", "starting_structure": "a guess, made by putting other elements into another crystal's structure, and relaxing or resizing it with learned potentials"}, "ground_state": {"method": "r²SCAN", "program": "dft", "energy_above_hull_meV_per_atom": 0, "band_gap_eV": 4.76, "magnetic_order": "none"}, "notes_on_the_results": {"notes": ["With 2% less and more volume (steps of 0.02 in ln V), and the shape and atoms relaxed, the pressure changes by +1.84 and −1.70 GPa, which is a bulk modulus of 88.5 GPa. Each 1% of volume changes a by 0.48%, b by 0.34% and c by 0.18%.", "The r²SCAN gap changes by +38 meV when squeezed and by −39 meV when stretched, so dE/d ln V is −1.93 eV and dE/dP is 21.8 meV per GPa.", "The least direct gap changes by +39 meV when squeezed and by −40 meV when stretched, so its dE/d ln V is −1.96 eV and its dE/dP is 22.1 meV per GPa."]}, "run_times": {"this_property": ["r²SCAN relaxation in a fixed cell, 6 runs (28 atoms, 108 k-points): from 13 s (1 step) to 32 s (4 steps) on 16 vCPUs (AMD EPYC), summing to 2.2 min.", "r²SCAN single point with band energies, 3 runs (28 atoms, 24 k-points, bands at 29 k-points): 10 to 14 s each on 16 vCPUs (AMD EPYC), summing to 36 s.", "Together these used 46 vCPU-minutes."]}}